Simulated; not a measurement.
{"formula": "Cs7O", "space_group": "P-6m2", "property": "plasma frequency and Fermi velocity", "method": {"name": "r²SCAN", "program": "The DFT code and BoltzTraP2 26.3.1", "known_error": "In our tests on 28 metals, its plasma frequencies missed the measured ones by 13% in the median and were mostly too high, most of all in the magnets Fe and FeSn, at 1.7 and 2.6 times the measured."}, "notes": ["BoltzTraP2 interpolated the bands from 2958 irreducible k-points. The sums over the Fermi surface are at 300 K, without spin–orbit coupling. The plasma frequency is Drude's, unscreened. All electrons are taken to have one mean free path λ, which isn't calculated. Correlations that make electrons heavier are left out."], "caution": "The crystal's structure or ground state is in some doubt; see the notes after the results.", "structure": {"cell": {"a": 16.664, "c": 9.376}, "sites": [["Cs", "1a", 0, 0, 0], ["Cs", "2h", "1/3", "2/3", 0.1998], ["Cs", "3j", 0.4469, 0.5531, 0], ["Cs", "3j", 0.7846, 0.2154, 0], ["Cs", "3k", 0.552, 0.448, 0.5], ["Cs", "3k", 0.8878, 0.1122, 0.5], ["Cs", "6n", 0.1897, 0.8103, 0.2163], ["O", "3j", 0.2534, 0.7466, 0]], "relaxed_in": "r²SCAN", "starting_structure": "a measured one from the Crystallography Open Database"}, "values": {"plasma_frequency_eV": 1.63, "rms_fermi_velocity_1e5_m_per_s": 3.59, "resistivity_times_mean_free_path_1e-16_ohm_m2": 69.6, "lowest_plasma_frequency_eV": 1.62, "highest_plasma_frequency_eV": 1.64, "resistivity_times_mean_free_path_along_best_axis_1e-16_ohm_m2": 69.5, "resistivity_times_mean_free_path_along_worst_axis_1e-16_ohm_m2": 69.7}, "ground_state": {"method": "r²SCAN", "program": "dft", "energy_above_hull_meV_per_atom": 0, "magnetic_order": "none"}, "notes_on_the_results": {"notes": ["The plasma frequency is 1.62 eV in the ab plane and 1.64 along c, with a root mean square of 1.63. On their own k-mesh, these sums have 0.74 states per eV and atom at the Fermi level.", "The resistivity times λ is 69.5 × 10⁻¹⁶ Ω m² in the ab plane and 69.7 along c, with a harmonic mean of 69.6.", "The remaining notes are on the crystal's structure and ground state.", "Its volume ends 8% larger than in the measured structure from which it began, which is beyond the usual error."]}, "run_times": {"this_property": ["r²SCAN single point with band energies, 16 runs (24 atoms, 45 k-points): from 44 s (bands at 9 k-points) to 24 min (bands at 1,479 k-points) on 16 vCPUs (AMD EPYC), summing to 2.6 h.", "BoltzTraP2, band interpolation and Boltzmann transport, 8 runs (24 atoms): from 2 s (12 bands, 9 irreducible k-points) to 79 s (13 bands, 2,958 irreducible k-points) on 4 vCPUs, summing to 1.9 min.", "Together these used 41 vCPU-hours."]}}